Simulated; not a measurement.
{"formula": "ZrPtZn2", "space_group": "Cmcm", "property": "relaxed structure and formation energy", "method": {"name": "r²SCAN", "program": "dft", "known_error": "On alloys and other crystals with few anions or none in our tests, it missed measured formation enthalpies by 0.05 eV per atom and volumes by 1.5% on average. Its competing phases and elements may have used any of our builds. Put on one zero, their energies agreed within 0.13 meV per atom in nine of ten, but about one magnetic run in fifty ended in another state."}, "notes": ["The values with spin–orbit coupling rest on a further run, with no atom moved. All the others leave it out.", "The hull is built from a list of measured and predicted phases of these elements, in the same method. Most of those were relaxed by a learned potential and then loosely by DFT, which in a few left the potential's cell as it was.", "In our tests the cohesive energies of 22 transition metals missed by 0.4 eV per atom on average, and a compound carries its elements' errors in proportion.", "The states at the Fermi level are averaged over about 0.1 eV.", "The formation energy is relative to ω-Zr (lower in r²SCAN than its usual form), fcc Pt and hcp Zn.", "Our list of phases has no other structure of this formula, so none was compared."], "values": {"formation_energy_eV_per_atom": -0.642, "energy_above_hull_meV_per_atom": 64, "cohesive_energy_eV_per_atom": 4.22, "band_gap_eV": 0.0, "states_at_fermi_level_per_eV_per_atom": 0.6, "unenhanced_sommerfeld_coefficient_mJ_per_K2_per_mol_of_atoms": 1.42, "density_g_per_cm3": 10.47, "volume_Å3_per_atom": 16.54, "magnetic_order": "none", "formation_energy_with_spin_orbit_eV_per_atom": -0.641, "band_gap_with_spin_orbit_eV": 0.0, "states_at_fermi_level_with_spin_orbit_per_eV_per_atom": 0.55, "dimensions_of_bonding": 3, "is_polar": false, "nearest_neighbours_Å": {"Zn–Zn": 2.46, "Pt–Zn": 2.55, "Zr–Pt": 2.76}, "neighbours": {"Zr": "3 Pt (1 at 2.76 and 2 at 2.88 Å), 10 Zn (4 at 2.97, 2 at 3.00 and 4 at 3.18 Å) and 2 Zr at 3.66 Å [2 more Pt at 3.49 Å]", "Pt": "6 Zn (2 at 2.55 and 4 at 2.62 Å) and 3 Zr (1 at 2.76 and 2 at 2.88 Å)", "Zn": "2 Zn at 2.46 and 2.54 Å, 3 Pt (1 at 2.55 and 2 at 2.62 Å) and 5 Zr (2 at 2.97, 1 at 3.00 and 2 at 3.18 Å)"}, "lowest_mixture_of_other_formulas": [{"formula": "ZrPtZn", "space_group": "Cmcm", "share_of_atoms": 0.689, "formation_energy_eV_per_atom": -0.914, "structure_is_from": "Alexandria"}, {"formula": "Zr5Zn39", "space_group": "C2/m", "share_of_atoms": 0.179, "formation_energy_eV_per_atom": -0.203, "structure_is_from": "the Materials Project"}, {"formula": "Pt2Zn11", "space_group": "I-43m", "share_of_atoms": 0.132, "formation_energy_eV_per_atom": -0.306, "structure_is_by_analogy": true}], "energy_above_that_mixture_meV_per_atom": 64}, "structure": {"cell": {"a": 4.293, "b": 9.375, "c": 6.576}, "sites": [["Zr", "4c", 0, 0.0853, 0.25], ["Pt", "4c", 0, 0.7908, 0.25], ["Zn", "8f", 0, 0.3753, 0.0569]], "relaxed_in": "r²SCAN", "before_relaxation": {"source": "a guess, made by putting other elements into a known structure and scaling its cell", "space_group": "Cmcm", "cell": {"a": 4.012, "b": 9.221, "c": 7.256}, "sites": [["Zr", "4c", 0, 0.0653, 0.25], ["Pt", "4c", 0, 0.783, 0.25], ["Zn", "8f", 0, 0.3512, 0.0528]]}}, "notes_on_the_results": {"notes": ["DFT reaches this structure both by itself and after a learned potential has taken the relaxation's first steps. No distortion of lower symmetry was looked for, except any that an order of spins or orbitals brings, so the crystal may be unstable against one.", "No lower state came from starting with parallel or opposed spins."]}, "run_times": {"relaxation_and_ground_state": ["The learned potential PET-MAD, first guess at the structure, which DFT may not use (8 atoms): 12 s on 4 vCPUs (AMD EPYC).", "r²SCAN single point, 9 runs (8 atoms): from 11 s (240 k-points, light settings) to 29 s (240 k-points, spin-polarised, light settings) on 4 vCPUs (Intel Xeon), summing to 2.9 min.", "r²SCAN single point, 4 runs (16 atoms, spin-polarised, light settings): from 9 s (120 k-points) to 23 s (160 k-points) on 16 vCPUs, summing to 58 s.", "r²SCAN relaxation, 2 runs (8 atoms): 16 s (288 k-points, 7 steps) and 19 s (800 k-points, 6 steps) on 16 vCPUs (Intel Xeon).", "r²SCAN relaxation, 2 runs (8 atoms, 120 k-points): 12 s (2 steps) and 15 s (6 steps) on 4 vCPUs (Intel Xeon).", "r²SCAN single point with band energies (8 atoms, 400 k-points, bands at 286 k-points): 7 s on 16 vCPUs (AMD EPYC).", "r²SCAN single point with density of states (8 atoms, 162 k-points, 1,296-point k-mesh for the density of states): 9 s on 16 vCPUs (AMD EPYC).", "r²SCAN+SOC single point with density of states (8 atoms, 162 k-points, 1,296-point k-mesh for the density of states): 33 s on 16 vCPUs (Intel Xeon).", "Together these used 52 vCPU-minutes."]}}